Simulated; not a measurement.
{"formula": "C16H18O2", "space_group": "P2_1/c", "property": "orbital make-up of the electronic states", "method": {"name": "r²SCAN+rVV10, with Löwdin's projections of the states", "program": "our DFT code", "known_error": "In our tests on 61 crystals, our DFT code and VASP agreed within 0.05 eV on a centre and 1 point on a share nine times in ten, but another choice of orbitals often changes a share by 10 to 60% of itself, and typically moves a centre by 0.1 eV, or by 0.3 for an early metal's d and 0.7 for a metal's p."}, "notes": ["Our DFT code projects the states on free atoms' orbitals, made orthogonal by Löwdin's method, and our own script averages over energy, so counts and shares are approximate.", "A shell's centre is the mean energy of the middle 80% of its filled states, over all its element's atoms, and its marks are the means around their 10% and 90% points. Its count includes its share of the bonds, so a formally empty shell has one too.", "What a shell has below the lowest energy that is counted, as in the 2s bands of N, O and F, is left out, so its count can be short.", "Energies are from the valence-band top, and states are counted down to −12 eV. A shell may have gaps between its marks, so its centre is a mean and needn't be a level. Weight in a distant band can pull a mark far out, and the centre too.", "The shares of the highest filled and the lowest empty state are means over any states that are degenerate with them. Those within 0.3 eV can differ, since a flatter band nearby can outweigh that state.", "The rest of the states lies in shells that aren't named, such as most elements' outer s, or in no orbital, as between the atoms.", "The remaining notes are on the crystal's structure and ground state.", "In a crystal of molecules, the gap in r²SCAN+rVV10 was typically 35 to 45% narrower than by G₀W₀ in our tests."], "structure": {"cell": {"a": 6.968, "b": 11.552, "c": 9.538, "beta": 127.22}, "sites": [["C", "4e", -0.0102, 0.0061, 0.1963], ["C", "4e", 0.1124, 0.6744, 0.1497], ["C", "4e", 0.1085, 0.1168, 0.45], ["C", "4e", 0.16, 0.0294, 0.3746], ["C", "4e", 0.2295, 0.5647, 0.4064], ["C", "4e", 0.2482, 0.2327, 0.7001], ["C", "4e", 0.2807, 0.6471, 0.3273], ["C", "4e", 0.3946, 0.5345, 0.9853], ["H", "4e", 0.0311, 0.5604, 0.6374], ["H", "4e", 0.0981, 0.2155, 0.705], ["H", "4e", 0.1554, 0.7392, 0.0905], ["H", "4e", 0.2138, 0.1867, 0.128], ["H", "4e", 0.3607, 0.5443, 0.545], ["H", "4e", 0.3765, 0.6164, 0.921], ["H", "4e", 0.4535, 0.6909, 0.4027], ["H", "4e", 0.4143, 0.2413, 0.8329], ["H", "4e", 0.4371, 0.5542, 0.1134], ["O", "4e", 0.2862, 0.1392, 0.6227]], "relaxed_in": "r²SCAN+rVV10", "starting_structure": "a measured one from the Crystallography Open Database"}, "values": {"filled_shells": {"C 2p": {"electrons_per_atom": 2.9, "centre_eV": -4.91, "lower_mark_eV": -9.1, "upper_mark_eV": -1.2}, "H 1s": {"electrons_per_atom": 0.7, "centre_eV": -5.5, "lower_mark_eV": -9.5, "upper_mark_eV": -2.9}, "O 2p": {"electrons_per_atom": 4.2, "centre_eV": -4.66, "lower_mark_eV": -8.1, "upper_mark_eV": -1.2}}, "shares_within_0.3_eV_of_the_valence_band_top_percent": {"C 2p": 74, "O 2p": 22, "H 1s": 3, "the rest": 1}, "shares_within_0.3_eV_of_the_conduction_band_bottom_percent": {"C 2p": 87, "H 1s": 4, "the rest": 9}, "shares_of_the_highest_filled_state_percent": {"C 2p": 76, "O 2p": 20, "H 1s": 3, "the rest": 1}, "shares_of_the_lowest_empty_state_percent": {"C 2p": 85, "H 1s": 5, "the rest": 10}}, "ground_state": {"method": "r²SCAN+rVV10", "program": "our DFT code", "energy_above_hull_meV_per_atom": 164, "magnetic_order": "none"}, "notes_on_the_results": {"notes": ["The remaining notes are on the crystal's structure and ground state.", "Its volume ends 9% smaller than in the measured structure from which it began. The calculation leaves out thermal and zero-point expansion."]}, "run_times": {"this_property": ["Our DFT code, r²SCAN+rVV10 single point with density of states (72 atoms, 48 k-points, 320-point k-mesh for the density of states): 2.8 min on 16 vCPUs (Intel Xeon)."]}}